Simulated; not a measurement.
{"formula": "Fe2TiSi", "space_group": "Fm-3m", "property": "point defect", "of": {"defect": "P on Si's site"}, "method": {"name": "DD-RSH-CAM supercell at one k-point, with the atoms held where r²SCAN left them after a search in PBEsol, and corrected for its size", "program": "VASP 6.6.1, with our DFT code for the band gap and the permittivities, and pydefect 0.10.1 for the correction", "known_error": "Seventeen donors' levels were 0.19 eV from measured ones on average, but the six deeper than 0.1 eV were 0.4 off and the worst 1.7."}, "notes": ["Charges from +1 to −1 were calculated, in a supercell of 64 atoms whose images lie 9.8 Å apart. There, at one mean-value k-point, away from Γ, VASP relaxed eight defect structures with PBEsol, and then, with r²SCAN, the best at each charge that the defect held. A relaxation stops, often at its first step in the second functional, once it is predicted to gain under 4 meV more in the first or 8 meV in the second, and that gain is counted. One that runs out of steps may have up to 50 meV left. The size correction (after Kumagai and Oba) uses a static permittivity of 49.", "The remaining notes are on the crystal's structure and ground state.", "In an intermetallic compound, boride, carbide or silicide of a transition metal, the gap in r²SCAN can be too wide as well as too narrow."], "caution": "Some of these results are doubtful; see the notes after them.", "values": {"stable_charges": null, "transition_levels": null}, "structure": {"cell": {"a": 5.644}, "sites": [["Fe", "8c", 0.25, 0.25, 0.25], ["Ti", "4a", 0, 0, 0], ["Si", "4b", 0.5, 0.5, 0.5]], "relaxed_in": "r²SCAN", "starting_structure": "a calculated one from the Materials Cloud three-dimensional crystals database, as copied in the data set Massive Atomic Diversity"}, "ground_state": {"method": "r²SCAN", "program": "our DFT code", "energy_above_hull_meV_per_atom": 0, "magnetic_order": "none"}, "notes_on_the_results": {"notes": ["VASP then ran DD-RSH-CAM on two of the defect's structures and on the perfect cell, with the atoms held. Those are the states that were stable in r²SCAN or might become so, and the hybrid hasn't tested any other charge. The valence-band top is the perfect cell's highest level, moved by r²SCAN's step from its k-point to the true top, and the gap of 1.8 eV is DD-RSH-CAM's by our DFT code. DD-RSH-CAM's share of exact exchange falls from 100% at short range to 4% at long range, which is the inverse of the crystal's electronic permittivity, and is half way between at 0.3 Å. Where a band edge is made of d levels whose shell isn't full, DD-RSH-CAM's gap can be far too wide: by 1 to 3 eV in the monoxides from MnO to NiO (Liu et al., 2020, J. Phys.: Condens. Matter 32, 015502). In our tests it is 0.7 eV too wide in TiO₂, whose shell is empty, and in LiCoO₂, whose cobalt has no moment, it is 6.5 eV where HSE06 gives 4.2.", "Its levels in DD-RSH-CAM aren't settled, since not every run finished soundly.", "Counting from the valence-band top, the study from r²SCAN's energies, in HSE06's gap of 1.9 eV, has (+1/0) shallow, under 0.01 eV from the conduction-band bottom by a hydrogen-like model.", "These further numbers aren't settled. DD-RSH-CAM has only a state at a charge of +1, and so no level."]}, "run_times": {"this_property": ["Our DFT code, r²SCAN DFPT permittivity and Born charges with their ground state (4 atoms, 8×8×8 k-mesh, further k-points of its own for the field's response): 12 s on 4 vCPUs (AMD EPYC).", "Our DFT code, RPA@r²SCAN dielectric matrix at one q-point with its ground state (4 atoms, 2×2×2 k-mesh, 404 empty bands, 150 eV screening cutoff): 3 s on 4 vCPUs (AMD EPYC).", "Our DFT code, DD-RSH-CAM single point (4 atoms, 7×7×7 k-mesh): 16 s on 16 vCPUs (AMD EPYC).", "Our DFT code, DD-RSH-CAM's screened stand-in single point with band energies (4 atoms, 7×7×7 k-mesh, bands at 1 k-point): 25 s on 16 vCPUs (AMD EPYC).", "Our DFT code, r²SCAN single point (4 atoms, 6×6×6 k-mesh): 4 s on 4 vCPUs (AMD EPYC).", "Our DFT code, HSE06 single point with band energies (4 atoms, 7×7×7 k-mesh, bands at 1 k-point): 14 s on 16 vCPUs (AMD EPYC).", "Our DFT code, r²SCAN single point with band energies (4 atoms, 432 k-points, bands at 4 k-points): 4 s on 4 vCPUs (AMD EPYC).", "Our DFT code, r²SCAN DFPT Γ-point phonons, permittivity and Born charges with their ground state (4 atoms, 8×8×8 k-mesh, further k-points of its own for the field's response): 17 s on 4 vCPUs (AMD EPYC).", "pydefect, finite-size charge corrections, 8 runs: 2 to 3 s each on 4 vCPUs (AMD EPYC), summing to 17 s.", "Its runs, timed or not, include those on the perfect crystal, and the semilocal search for the defect's structures."]}}